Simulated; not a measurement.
{"stack_from_the_bottom_up": "W(110) | about 12 C atoms per nm² | W(110)", "subject": "The electrical resistance and the adhesion of a join that holds foreign atoms, such as an etch, a precursor or the air leaves, as at the floor of a via in a chip's wiring.", "series": ["Conductors on both sides of about 12 C atoms per nm² (what changes is the conductor)", "C between two crystals of W(110) (what changes is its amount)", "About 12 foreign atoms per nm² between two crystals of W(110) (what changes is their element)"], "method": {"structure": "Plane-wave PAW r²SCAN in our DFT code, at 0 K, with a smooth cutoff centred on 450 eV and no spin–orbit coupling. The slab has 87 atoms and 57 Å², with vacuum beyond it and a dipole correction. Its crystals share one plane lattice, at which each bulk was relaxed along the normal. Each lead's outer planes keep that bulk's spacing, and the upper ones move as one block. The rest was relaxed with 14 k-points in the plane and 0.2 eV of Gaussian smearing, without spin.", "search": "The learned potentials PET-MAD-XS and PET-MAD proposed forms, in 720 relaxations and short anneals. Those varied each crystal's translation and twin, the foreign atoms' places, and the number of each lead's atoms at its face (by whole formula units), which come from or go to its bulk. 4 of 4 independent searches ended within 0.01 J/m² of PET-MAD's lowest. r²SCAN relaxed 13 forms, and the lowest that kept both leads' crystals whole is given, whose start PET-MAD had put 0.13 J/m² over its own. The faces, their orientation and the repeat were chosen, and the foreign atoms were kept at the join and from forming a gas's molecules, so their loss wasn't tried.", "resistance": "Landauer transmission at zero bias between two semi-infinite perfect crystals, from plane-wave PAW DFT in our DFT code, in r²SCAN, PBEsol, LAK (the meta-GGA of Lebeda, Aschebrock and Kümmel) and PBEsol+SOC (with spin–orbit coupling), all on one structure. The junction's potential comes from a slab of 167 atoms, with about 15 Å or more of each crystal, k-points that span 38 Å or more, a Gaussian smearing of 0.1 eV and no search for lower electronic states. Each crystal's potential comes from a bulk run of its own. The plane waves fade out smoothly around 390 eV in r²SCAN, 390 eV in PBEsol, 570 eV in LAK and 390 eV in PBEsol+SOC. The conductance per area, G, is averaged over the electrons' energies at 300 K, with the atoms at rest, and is summed over 100 inequivalent k-points in r²SCAN, on a fixed mesh of 14×14. With G₁ and G₂ the perfect crystals' ballistic conductances, the specific resistance is 1/G − (1/G₁ + 1/G₂)/2, a formula that takes the arriving electrons' directions to be randomised. 1 fΩ m² is 10⁻¹⁵ Ω m².", "adhesion": "The work of separation is the least that was found for a cut at the join, with the foreign atoms free to take any place on either face, so a fast crack may need more. The leads' atoms only relax after each such move, though that can rebuild a face. None comes from or goes to the bulk on parting, so the faces keep any vacancies of the join. The potentials relaxed 766 partings, and r²SCAN their best 6. Those came from two independent searches, whose works agreed within 0.01 J/m². They tried other places for the foreign atoms only in cuts that ran among them or within about a plane of the nearest, though then from any depth, and only relaxed the other cuts. Each half keeps the stack's plane lattice, and was shaken and relaxed by r²SCAN, with no other search for reconstructions. The energies are single points with 30 k-points and 0.15 eV of smearing, extrapolated to none, each with a search for lower electronic states, which tries other magnetic orders in r²SCAN only. PBEsol and RPBE use r²SCAN's structures, scaled evenly to their own mean volume of the two leads."}, "checks_and_errors": {"resistance": "This method missed its lab check. On sharp joins of 27 pairs of elemental metals, the main method differed from the resistances measured in cold, mostly sputtered multilayers by a factor of 1.8 on average, with 16 too high, and several off by over threefold. A magnet counted by a quarter of the sum of its two spins' resistances. Without the 4 pairs that mix most in those samples the mean factor was 1.6. Where two pairs' measurements differ by over 75%, it ordered them rightly 83% of the time. Through a layer of h-BN it was many orders of magnitude under the one measurement, whose transferred sheet may not have been in clean contact. We found no usable measurement for a conducting liner, a residue or a compound's join. As a second code, SIESTA with TBtrans repeated 88 of our smaller junctions in PBEsol, on the same structures and by the same formula. Of those, 53 had a liner or residue, and 81 were drawn at random. It gave no result on 2 more. It hadn't finished 2 more. Our DFT code's whole resistance differed from SIESTA's by a median 1.9%, and by at most 17%.", "adhesion": "Works of adhesion missed our lab check, on 12 similar pairs, nearly all with Cu. Clean cells at 0 K differed from the measurements, most of which were made hot, by 99% of their size on average (10 too high).", "our_tests_of_these_stacks": "In 12 stacks, longer leads with refined k-points moved the resistance by under 4%, but by 9% through graphene. In eight, denser k-points moved the work by under 1%. The structure is far less sure. Nearly tied forms have differed twofold in resistance. In ten such joins a repeat of 1.6 to 2 times the area, with nearly the same amount, changed the resistance by a median 11% and by up to 33%. It changed the work by a median 11% and by up to 43%, except that the weakest join's doubled. Those changes include any misses of the searches. In 12 drawn at random, a search of twice the effort from another seed ended over 0.01 J/m² lower twice and higher twice, by up to 0.09 J/m² (about 4% of a typical work). ", "limits": "A join with foreign atoms is in the lowest form that was found with the conductors' faces free to rearrange, and not as a process would leave it. Leads of one conductor are aligned or twinned, so their clean join has no ordinary grain boundary and little or no resistance, whereas two conductors' has its own. The repeat is too small for wide islands. Semilocal functionals can make an oxide or a halide conduct too well."}, "layers_in_r²SCAN": {"lower W": {"crystal": "bcc", "surface_cells": 8, "principal_strains_in_the_plane_percent": [0.0, 0.0], "strain_along_the_normal_percent": 0.0}, "C": {"atoms": {"C": 7}, "atoms_per_nm2": 12.3, "range_of_their_heights_A": 0.0}, "upper W": {"crystal": "bcc", "surface_cells": 8, "principal_strains_in_the_plane_percent": [0.0, 0.0], "strain_along_the_normal_percent": 0.0, "least_angle_between_its_closest_rows_and_those_of_the_crystal_below_deg": 0}, "the_conductor's_atoms_at_the_join_beyond_two_perfect_faces": 0}, "resistance": {"by_method": {"r²SCAN": {"specific_resistance_fOhm_m2": 1.33, "conductance_per_fOhm_m2": 0.3872, "perfect_crystal's_ballistic_conductance_per_fOhm_m2": 0.8, "percent_of_channels_reflected": 51.6, "change_in_the_resistance_on_every_other_k_point_percent": -0.3}, "PBEsol": {"specific_resistance_fOhm_m2": 1.26, "conductance_per_fOhm_m2": 0.4204, "perfect_crystal's_ballistic_conductance_per_fOhm_m2": 0.89, "percent_of_channels_reflected": 52.8, "change_in_the_resistance_on_every_other_k_point_percent": 1.7}, "LAK": {"specific_resistance_fOhm_m2": 1.41, "conductance_per_fOhm_m2": 0.351, "perfect_crystal's_ballistic_conductance_per_fOhm_m2": 0.697, "percent_of_channels_reflected": 49.6, "change_in_the_resistance_on_every_other_k_point_percent": 2.1}, "PBEsol+SOC": {"specific_resistance_fOhm_m2": 1.45, "conductance_per_fOhm_m2": 0.3589, "perfect_crystal's_ballistic_conductance_per_fOhm_m2": 0.747, "percent_of_channels_reflected": 51.9, "change_in_the_resistance_on_every_other_k_point_percent": -1.8}}, "range_across_methods_as_percent_of_their_mean": 14.0, "what_it_adds_to_a_via_of_10_by_10_nm_in_r²SCAN_ohm": 13.3}, "adhesion": {"the weakest cut": {"work_of_separation_J_m2": {"r²SCAN": 5.14, "PBEsol": 5.61, "RPBE": 4.38}, "C_atoms_on_each_half": {"lower": 5, "upper": 2}, "outer_layers_of_each_relaxed_half_ending_at_its_face": {"lower": "8 W / 7 W + 2 C / 3 C + 1 W", "upper": "8 W / 8 W / 2 C"}, "work_functions_of_the_parted_faces_in_r²SCAN_eV": {"lower half": 4.8, "upper half": 5.35}, "bonds_that_formed_on_parting": {"C-C": 1}}}, "other_low_forms": [{"r²SCAN_energy_over_the_given_form_J_m2": 0.013, "r²SCAN_specific_resistance_fOhm_m2": 1.74}, {"r²SCAN_energy_over_the_given_form_J_m2": 0.04, "r²SCAN_specific_resistance_fOhm_m2": 1.67}], "with_copper_for_comparison": {"Cu(111) | about 12 C atoms per nm² | Cu(111)": {"specific_resistance_fOhm_m2": {"r²SCAN": 0.828, "PBEsol": 0.806, "LAK": 0.855}, "work_of_separation_J_m2": {"r²SCAN": 2.26, "PBEsol": 2.6, "RPBE": 1.45}, "notes": ["On parting, 10 Cu of the leads moved by over 1 Å (up to 2.8), and the work includes whatever that rebuilding gains."]}}, "bonds_and_charges_in_r²SCAN": {"C": {"its_atoms": {"C": {"atoms": 7, "mean_bader_charge_e": -1.47}}, "their_neighbours": {"C-C": {"shortest_A": 2.73}, "C-W": {"shortest_A": 2.12, "within_2.65_A": {"for_each_atom": 6.0, "mean_A": 2.19}}}, "the_leads'_atoms_that_it_touches_beyond_that_range": {"W": {"atoms": 16, "mean_bader_charge_e": 0.65}}}, "the leads' deeper relaxed planes": {"lower W": {"W": {"atoms": 16, "mean_bader_charge_e": 0.0}}, "upper W": {"W": {"atoms": 16, "mean_bader_charge_e": 0.0}}}, "net_bader_charge_e_per_nm2": {"C": -18.1}}, "notes": ["From the bottom up, the repeat's layers of atoms around the C are 8 W / 8 W / 7 C / 8 W / 8 W, with 2.3, 1.4, 1.4 and 2.3 Å between their mean heights. The plane there that the fewest bonds between the leads' atoms cross has 46% as many as in the lower crystal, counting a bond as fading from 2.83 to 3.16 Å.", "On parting, 1 W of the leads moved by over 1 Å (up to 1.3), and the work includes whatever that rebuilding gains."], "structure": {"about": "The relaxed slab. Its first 16 atoms and its next 16 are perfect crystal, which the lower and the upper lead continue.", "cell_A": [[7.7624, 0.0, 0.0], [2.5875, 7.3185, 0.0], [0.0, 0.0, 34.0]], "atoms_A": [["W", 5.175, 3.659, 8.741], ["W", 5.175, 6.404, 8.741], ["W", 2.587, 1.83, 8.741], ["W", 2.587, 4.574, 8.741], ["W", 0.0, 0.0, 8.741], ["W", 7.762, 2.744, 8.741], ["W", 7.762, 5.489, 8.741], ["W", 5.175, 0.915, 8.741], ["W", 6.469, 4.574, 6.5], ["W", 3.881, 0.0, 6.5], ["W", 3.881, 2.744, 6.5], ["W", 3.881, 5.489, 6.5], ["W", 1.294, 0.915, 6.5], ["W", 1.294, 3.659, 6.5], ["W", 9.056, 6.404, 6.5], ["W", 6.469, 1.83, 6.5], ["W", 2.587, 1.829, 25.092], ["W", 2.587, 4.574, 25.092], ["W", 0.0, 0.0, 25.092], ["W", 7.762, 2.744, 25.092], ["W", 7.762, 5.489, 25.092], ["W", 5.174, 0.914, 25.092], ["W", 5.174, 3.659, 25.092], ["W", 5.174, 6.403, 25.092], ["W", 1.293, 0.914, 27.332], ["W", 1.293, 3.659, 27.332], ["W", 9.056, 6.403, 27.332], ["W", 6.468, 1.829, 27.332], ["W", 6.468, 4.574, 27.332], ["W", 3.881, 0.0, 27.332], ["W", 3.881, 2.744, 27.332], ["W", 3.881, 5.489, 27.332], ["W", 1.355, 0.882, 15.503], ["W", 1.262, 3.585, 15.455], ["W", 9.144, 6.279, 15.497], ["W", 6.498, 1.727, 15.507], ["W", 6.475, 4.503, 15.504], ["W", 6.554, 7.254, 15.507], ["W", 3.886, 2.733, 15.507], ["W", 3.958, 5.492, 15.454], ["W", 2.602, 1.813, 13.219], ["W", 2.602, 4.554, 13.212], ["W", 2.594, 7.306, 13.22], ["W", 7.769, 2.731, 13.226], ["W", 7.772, 5.478, 13.221], ["W", 5.189, 0.896, 13.226], ["W", 5.186, 3.639, 13.219], ["W", 5.186, 6.392, 13.227], ["W", 3.884, 2.74, 10.983], ["W", 3.882, 5.485, 10.987], ["W", 1.296, 0.912, 10.988], ["W", 1.297, 3.658, 10.988], ["W", 9.058, 6.401, 10.983], ["W", 6.47, 1.827, 10.982], ["W", 6.47, 4.571, 10.988], ["W", 3.884, -0.002, 10.982], ["W", 6.475, 4.503, 18.329], ["W", 6.554, 7.254, 18.325], ["W", 3.886, 2.733, 18.325], ["W", 3.958, 5.492, 18.378], ["W", 1.355, 0.882, 18.33], ["W", 1.262, 3.585, 18.377], ["W", 9.144, 6.28, 18.335], ["W", 6.498, 1.727, 18.325], ["W", 5.186, 3.639, 20.613], ["W", 5.186, 6.392, 20.605], ["W", 2.602, 1.813, 20.613], ["W", 2.602, 4.554, 20.62], ["W", 2.594, 7.306, 20.612], ["W", 7.769, 2.731, 20.606], ["W", 7.772, 5.478, 20.611], ["W", 5.188, 0.896, 20.607], ["W", 3.884, 2.739, 22.849], ["W", 3.882, 5.485, 22.845], ["W", 1.296, 0.912, 22.844], ["W", 1.296, 3.657, 22.845], ["W", 9.057, 6.401, 22.85], ["W", 6.469, 1.827, 22.85], ["W", 6.47, 4.571, 22.844], ["W", 3.883, -0.002, 22.85], ["C", 7.438, 0.432, 16.916], ["C", 2.235, 2.39, 16.916], ["C", 7.465, 5.939, 16.916], ["C", 4.829, 1.405, 16.916], ["C", 4.762, 4.177, 16.916], ["C", 7.398, 3.209, 16.916], ["C", 4.857, 6.901, 16.916]]}, "run_times": ["r²SCAN relaxation of a bulk crystal, in our DFT code (1 atoms): 5 s on 8 vCPUs (AMD EPYC).", "r²SCAN relaxation of the bulk crystals on their common plane lattice, in our DFT code (1 atoms): 11 s on 16 vCPUs (AMD EPYC).", "search for the stack's forms with the learned potentials PET-MAD-XS and PET-MAD, 4 runs (87 atoms): 606 to 886 s each on 16 vCPUs (AMD EPYC).", "r²SCAN relaxation of the stack, in our DFT code, 13 runs (85 to 87 atoms): 16 to 24 s each on one H200.", "r²SCAN single point of a strained bulk crystal, in our DFT code (1 atoms): 15 s on 16 vCPUs (AMD EPYC).", "r²SCAN single point, in our DFT code, 5 runs (42 to 87 atoms): 19 to 37 s each on one H200.", "search for the weakest cut with the learned potentials PET-MAD-XS and PET-MAD, 2 runs (87 atoms): 138 to 158 s each on 16 vCPUs (AMD EPYC).", "r²SCAN relaxation of one of the parted halves, in our DFT code, 12 runs (40 to 47 atoms): 8 to 12 s each on one H200.", "PBEsol relaxation of a bulk crystal, in our DFT code (1 atoms): 4 s on 8 vCPUs (AMD EPYC).", "PBEsol single point, in our DFT code, 3 runs (42 to 87 atoms): 13 to 20 s each on one H200.", "RPBE relaxation of a bulk crystal, in our DFT code (1 atoms): 5 s on 8 vCPUs (AMD EPYC).", "RPBE single point, in our DFT code, 3 runs (42 to 87 atoms): 13 to 20 s each on one H200.", "r²SCAN transmission in our DFT code, 3 runs (167 atoms): 64 to 67 s each on one H200.", "PBEsol transmission in our DFT code (167 atoms): 62 s on one H200.", "LAK transmission in our DFT code (167 atoms): 98 s on one H200.", "PBEsol+SOC transmission in our DFT code (167 atoms): 308 s on one H200."]}